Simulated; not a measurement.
{"formula": "Li5SbS4Cl2", "space_group": "Amm2", "property": "refractive index and optical absorption", "method": {"name": "r²SCAN by independent particles, moved to HSE06's gap, without excitons, local fields, phonons or spin–orbit coupling", "program": "dft", "known_error": "In our tests on 54 crystals with direct gaps over 1.2 eV, it missed the refractive index measured below the gap by 3% on average, while Abbe numbers were about a quarter too high, and absorption near the edge was often only half the measured."}, "notes": ["If p, d or f levels of Sb form a band edge, spin–orbit coupling mixes them, which can brighten a weak or forbidden transition, though not one that parity forbids, and can shrink the spread between polarisations.", "The onsets share the error of HSE06's gap. In our tests on 150 semiconductors to which it gave 1 to 4 eV, HSE06 missed the measured gap by 0.3 eV on average, and was up to about 1 eV too narrow in ionic ones.", "Coordinates of k are in the reciprocal axes of the conventional cell.", "The remaining notes are on the crystal's structure and ground state.", "The gap in r²SCAN is typically 20 to 30% too narrow, by our tests."], "structure": {"cell": {"a": 7.339, "b": 10.813, "c": 6.045}, "sites": [["Li", "2a", 0, 0, 0], ["Li", "8f", 0.2457, 0.1926, 0.4925], ["Sb", "2b", 0.5, 0, 0.9486], ["S", "4c", 0.2403, 0, 0.7231], ["S", "4e", 0.5, 0.1759, 0.177], ["Cl", "4d", 0, 0.1754, 0.2254]], "relaxed_in": "r²SCAN", "starting_structure": "a calculated one, made by putting other elements into a structure from the Materials Project or the Crystallography Open Database and relaxing it with the learned potential PET-OMat"}, "values": {"refractive_index_at_long_wavelengths": 2.04, "electronic_permittivity": 4.15, "refractive_index_at_589_nm": 2.12, "refractive_index_at_589_nm_by_polarisation": {"along a": 2.1, "along b": 2.11, "along c": 2.15}, "birefringence_at_long_wavelengths": 0.043, "birefringence_at_589_nm": 0.057, "abbe_number": 16, "onset_of_direct_absorption_at_1_per_μm_eV": 3.49, "onset_above_band_gap_eV": 0.19, "onset_of_direct_absorption_at_10_per_μm_eV": 3.7, "direct_absorption_at_589_nm_per_μm": 0, "efficiency_of_an_ideal_solar_cell_0.5_μm_thick_by_direct_absorption_percent": 1.3}, "ground_state": {"method": "r²SCAN", "program": "dft", "energy_above_hull_meV_per_atom": 21, "magnetic_order": "none"}, "notes_on_the_results": {"notes": ["Every transition is moved up by 0.74 eV, which makes the least direct gap 3.39 eV, as in HSE06. The band gap in HSE06 is 3.30 eV, and without phonons nothing is absorbed between the two.", "The transition across r²SCAN's least direct gap, at a point near k = (0, 1, 0.11), is weak: its Kane energy 2|p|²/m is 0.04 eV, as a mean over polarisations (0.00 along a, 0.11 along b and 0.00 along c). The first transition at that point whose mean Kane energy is 1 eV or more lies 1.58 eV higher.", "Some polarisation reaches 1 per μm at 3.43 eV, and at 3.66 eV all of them do, a spread of 0.23 eV. By axis, it is first reached at 3.66 eV along a, 3.43 eV along b and 3.46 eV along c.", "Up to 10 eV, the mean ε₂, smoothed by 0.1 eV, has peaks of 2.5 at 3.9 eV, 6.2 at 6.4 eV and 6.4 at 8.6 eV."]}, "run_times": {"this_property": ["HSE06 single point with band energies (12 atoms, 45 k-points, bands at 8 k-points): 25 s on 16 vCPUs (Intel Xeon).", "r²SCAN single point with independent-particle optics (12 atoms, 72 k-points, 36-point k-mesh for the optics, 81 bands, k·p interpolation between the k-points): 32 s on 4 vCPUs (Intel Xeon).", "r²SCAN single point with independent-particle optics (12 atoms, 72 k-points, 1 k-point for the optics, 23 empty bands): 23 s on 4 vCPUs (Intel Xeon).", "Together these used 10 vCPU-minutes."]}}